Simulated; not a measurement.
{"material": "P6₃/mmc Ti₂AlC(0001) on I4/mmm HfH₂(101)", "family": "joints between two conductors", "design": {"substrate": "HfH2", "film": "Ti2AlC", "fit": 1}, "method": "One abrupt interface between two stoichiometric slabs in vacuum, at 0 K, with the film strained to the substrate. Indices are on the axes of each space group's standard setting. Each crystal was relaxed beforehand in r²SCAN+rVV10 in VASP. The learned potential PET-MAD ranked its faces and endings, and with D3 chose the arrangement, and but for magnetic metals and some other magnets set the film's thinning and inner displacements and each slab's far face, which DFT holds as they are. r²SCAN+rVV10 in our DFT code (PAW, 480 eV, dipole correction) relaxed up to 6 Å on each side of the interface, and the same atoms of each slab alone, for up to three pairs of endings. The values are those of the pair with the highest work of separation less the cost of its two cuts, which is the potential's less what the bare slabs gain in DFT.", "check_against_measurements": {"summary": "The works were compared with published values for 30 pairs. The 6 pairs of solid elements, whose values rest on estimated surface energies, were 0.27 J/m² off (root mean square), but the 24 of a metal on a carbide, nitride or boride, mostly measured as liquid drops and then raised by 28% (the median by which the solid metals' calculated surface energies exceed their liquids' measured surface tensions), were 1.3 J/m² too high on average, and their differences hardly beat predicting none (1.15 against 1.26 J/m²). The work functions of 41 faces, nearly all of elements, were 0.31 eV off, and 0.11 eV too low on average. Works between other compounds, and the distance, are unchecked. About a fifth of the library was added after this comparison: most of its magnets, ordered alloys and semimetals, every crystal of over 24 atoms, and those with Pr, Nd or a noble gas.", "properties": {"work of separation": {"bar": "missed, with an error in a change of 1.18 J/m², against a bar of 0.45 and 1.44 for predicting no change", "least_change_taken_as_resolved": "1.45 J/m²"}, "contact potential": {"bar": "missed, with an error in a change of 0.41 eV, against a bar of 0.30 and 0.82 for predicting no change", "least_change_taken_as_resolved": "0.45 eV"}}}, "warnings": ["Nothing tests how far the two crystals would react in time, or whether this interface could be grown. Other faces, endings or oxygen contents can give very different values."], "substrate": {"formula": "HfH2", "space_group": "I4/mmm", "lattice_lengths_A": [3.45, 3.45, 4.309], "face": "(101)", "cells_in_the_ending": 1, "outer_planes_before_relaxing": "H, Hf at 0.7 Å, H at 1.3 Å, H at 2.7 Å", "on_the_relaxed_bare_face": "each element's outermost atom lies at a depth of 0.0 Å for H and 0.9 Å for Hf", "bare_work_function_eV": 3.8}, "film": {"formula": "Ti2AlC", "space_group": "P6_3/mmc", "lattice_lengths_A": [3.052, 3.052, 13.682], "face": "(0001)", "cells_in_the_ending": 1, "outer_planes_before_relaxing": "Ti, C at 1.1 Å, Ti at 2.3 Å", "on_the_relaxed_bare_face": "each element's outermost atom lies at a depth of 0.0 Å for Ti, 1.1 Å for C and 4.6 Å for Al", "note": "The lattice lengths are the unstrained crystal's, and the bare levels the strained film's.", "bare_work_function_eV": 4.81}, "fit": "12 cells of Ti₂AlC(0001) on 10 of HfH₂(101), with [1-210] along [15-1], in 95.2 Å² and 216 atoms; the film is strained by +0.9% and −2.5% in the plane and +0.5% along its normal", "values": {"work_of_separation_J_per_m2": 3.39, "shortest_distance_across_A": 1.96, "contact_potential_eV": 1.01}, "standard_errors": {}, "definitions": {"work_of_separation_J_per_m2": "The energy to part the interface into two relaxed slabs, with the film still strained.", "shortest_distance_across_A": "The shortest distance between an atom of the substrate and one of the film.", "contact_potential_eV": "The film's work function less the substrate's, on the bare faces that join."}, "search": ["the learned potential PET-MAD, with D3's dispersion, relaxed 32 placings of 2 pairs of endings, and has a work of separation of 3.67 J/m² for this one", "HfH₂ ends, before relaxing and in one cell of its face, in H, Hf at 0.7 Å, H at 1.3 Å, H at 2.7 Å", "Ti₂AlC ends, before relaxing and in one cell of its face, in Ti, C at 1.1 Å, Ti at 2.3 Å"], "other_endings": ["in the same DFT with Ti₂AlC ending in Al, Ti at 2.3 Å, which ranks 1.23 J/m² behind: contact potential +0.45 eV and work of separation 2.16 J/m², with a bare work function of 4.25 eV for Ti₂AlC and Al–H nearest across (its joined cell's furthest atom, of Al, moved 0.49 Å)"], "bonding": "shortest distance across 1.96 Å (Ti–H, the film's atom first); contacts within 1.17 times their covalent radii and 0.7 Å of both atoms' shortest: Ti–H 9.5 per nm² at 1.96–2.19 Å, Ti–Hf 3.2 per nm² at 2.80–2.83 Å", "structure": {"cell_A": [[-6.912, -5.851, 0.0], [9.363, -5.851, 0.0], [0.0, 0.0, 38.4]], "symbols": "H Hf H H Hf H H Hf H H Hf H H Hf H H Hf H H Hf H H Hf H H Hf H H Hf H H Hf H H Hf H H Hf H H Hf H H Hf H H Hf H H Hf H H Hf H H Hf H H Hf H H Hf H H Hf H H Hf H H Hf H H Hf H H Hf H H Hf H H Hf H H Hf H H Hf H H Hf H H Hf H H Hf H H Hf H H Hf H H Hf H H Hf H H Hf H H Hf H H Hf H Al Ti C Ti Al Ti C Ti Al Ti C Ti Al Ti C Ti Al Ti C Ti Al Ti C Ti Al Ti C Ti Al Ti C Ti Al Ti C Ti Al Ti C Ti Al Ti C Ti Al Ti C Ti Al Ti C Ti Al Ti C Ti Al Ti C Ti Al Ti C Ti Al Ti C Ti Al Ti C Ti Al Ti C Ti Al Ti C Ti Al Ti C Ti Al Ti C Ti Al Ti C Ti Al Ti C Ti", "substrate_atoms": 120, "positions_from_the_learned_potential_A": [[-2.67, -4.44, 7.68], [5.1, -9.29, 8.49], [-1.23, -5.34, 9.18], [4.86, -9.15, 10.51], [-1.45, -5.2, 11.25], [-3.07, -4.19, 11.92], [-1.61, -5.1, 13.26], [-3.23, -4.07, 13.93], [4.53, -8.91, 14.63], [-3.3, -3.91, 15.97], [-3.58, -5.83, 16.63], [-1.91, -4.92, 17.37], [2.01, -7.36, 7.68], [0.41, -6.37, 8.49], [3.45, -8.27, 9.18], [0.18, -6.22, 10.51], [3.24, -8.13, 11.25], [1.61, -7.11, 11.92], [3.07, -8.01, 13.26], [1.44, -7.01, 13.93], [-0.17, -6.01, 14.62], [1.27, -6.96, 15.97], [0.91, -8.83, 16.69], [2.87, -7.78, 17.64], [0.59, -4.44, 7.68], [-1.01, -3.44, 8.49], [2.02, -5.34, 9.18], [-1.24, -3.3, 10.51], [1.81, -5.2, 11.25], [0.19, -4.19, 11.92], [1.64, -5.11, 13.26], [0.03, -4.09, 13.93], [-1.57, -3.07, 14.63], [-0.01, -4.06, 15.97], [-0.37, -5.97, 16.67], [1.26, -5.09, 17.57], [-0.84, -1.51, 7.68], [6.92, -6.37, 8.49], [0.6, -2.41, 9.18], [6.69, -6.22, 10.51], [0.38, -2.28, 11.25], [-1.24, -1.26, 11.92], [0.22, -2.17, 13.26], [7.98, -7.0, 13.94], [6.36, -5.99, 14.62], [7.96, -6.9, 16.01], [-1.55, -2.99, 16.7], [0.02, -2.06, 17.68], [5.27, -7.36, 7.68], [3.67, -6.37, 8.49], [-2.66, -2.41, 9.18], [3.44, -6.22, 10.51], [6.49, -8.13, 11.25], [4.87, -7.11, 11.92], [6.34, -8.01, 13.27], [4.7, -7.0, 13.93], [3.08, -6.01, 14.62], [4.58, -6.86, 15.95], [4.4, -8.72, 16.69], [6.19, -7.91, 17.42], [3.84, -4.44, 7.68], [2.24, -3.44, 8.49], [5.28, -5.34, 9.18], [2.01, -3.3, 10.51], [5.06, -5.2, 11.25], [3.44, -4.19, 11.92], [4.9, -5.1, 13.26], [3.27, -4.09, 13.92], [1.66, -3.08, 14.61], [3.07, -4.06, 15.92], [2.9, -5.93, 16.71], [4.58, -4.93, 17.64], [-4.5, -7.36, 7.68], [0.82, -0.52, 8.49], [3.85, -2.41, 9.18], [0.58, -0.37, 10.51], [3.64, -2.28, 11.25], [2.01, -1.26, 11.92], [3.47, -2.18, 13.26], [-5.06, -7.01, 13.93], [-6.67, -5.99, 14.62], [-5.21, -6.86, 15.96], [1.58, -2.95, 16.69], [-3.79, -7.71, 17.41], [3.44, -10.29, 7.68], [1.84, -9.29, 8.49], [-4.49, -5.34, 9.18], [1.61, -9.15, 10.51], [-4.7, -5.2, 11.25], [3.04, -10.04, 11.92], [-4.86, -5.09, 13.26], [2.88, -9.92, 13.95], [1.26, -8.93, 14.62], [2.7, -9.68, 15.99], [2.63, -11.54, 16.69], [-5.08, -4.74, 17.42], [0.19, -10.29, 7.68], [5.5, -3.44, 8.49], [8.53, -5.34, 9.18], [5.27, -3.3, 10.51], [8.32, -5.2, 11.25], [6.7, -4.19, 11.92], [1.25, -10.94, 13.26], [6.53, -4.08, 13.94], [4.9, -3.08, 14.61], [6.3, -4.08, 15.98], [6.26, -6.02, 16.7], [1.0, -10.72, 17.86], [-1.24, -7.36, 7.68], [-2.84, -6.37, 8.49], [0.19, -8.27, 9.18], [-3.07, -6.22, 10.51], [-0.02, -8.13, 11.25], [-1.64, -7.11, 11.92], [-0.19, -8.03, 13.26], [-1.82, -7.02, 13.93], [-3.42, -5.99, 14.6], [-2.02, -6.96, 15.95], [4.64, -3.08, 16.68], [-0.71, -7.88, 17.43], [3.3, -8.78, 30.72], [-4.88, -4.22, 28.47], [5.05, -8.44, 27.31], [3.31, -8.76, 26.15], [-4.88, -4.2, 23.9], [3.31, -8.78, 21.65], [5.01, -8.47, 20.5], [-4.9, -4.3, 19.33], [0.38, -7.8, 30.72], [1.56, -9.09, 28.47], [2.13, -7.46, 27.31], [0.39, -7.78, 26.15], [1.57, -9.08, 23.9], [0.41, -7.76, 21.64], [2.15, -7.46, 20.49], [1.63, -9.13, 19.39], [-2.54, -6.83, 30.72], [-1.35, -8.12, 28.47], [-0.79, -6.49, 27.31], [-2.53, -6.81, 26.15], [-1.35, -8.1, 23.9], [-2.51, -6.81, 21.61], [-0.76, -6.45, 20.48], [-1.25, -8.07, 19.31], [-5.45, -5.85, 30.72], [-4.27, -7.14, 28.47], [-3.7, -5.51, 27.31], [-5.44, -5.83, 26.15], [-4.26, -7.13, 23.9], [-5.43, -5.87, 21.63], [-3.7, -5.54, 20.47], [-4.26, -7.19, 19.28], [0.99, -10.73, 30.72], [-0.28, -0.32, 28.47], [2.74, -10.39, 27.31], [1.0, -10.71, 26.15], [-0.27, -0.3, 23.9], [0.99, -10.71, 21.67], [2.74, -10.44, 20.52], [-0.35, -0.37, 19.39], [4.99, -3.9, 30.72], [6.17, -5.19, 28.47], [-0.17, -9.41, 27.31], [5.0, -3.88, 26.15], [6.18, -5.18, 23.9], [5.01, -3.86, 21.63], [-0.14, -9.38, 20.5], [6.16, -5.12, 19.37], [2.07, -2.93, 30.72], [3.25, -4.22, 28.47], [3.82, -2.59, 27.31], [2.08, -2.91, 26.15], [3.26, -4.2, 23.9], [2.1, -2.9, 21.61], [3.86, -2.58, 20.45], [3.29, -4.21, 19.29], [-0.85, -1.95, 30.72], [0.34, -3.24, 28.47], [0.9, -1.61, 27.31], [-0.84, -1.93, 26.15], [0.35, -3.23, 23.9], [-0.86, -1.94, 21.64], [0.9, -1.63, 20.47], [0.28, -3.24, 19.32], [5.6, -6.83, 30.72], [-2.58, -2.27, 28.47], [7.35, -6.49, 27.31], [5.61, -6.81, 26.15], [-2.57, -2.25, 23.9], [5.58, -6.81, 21.65], [7.3, -6.48, 20.51], [6.68, -8.08, 19.34], [2.68, -5.85, 30.72], [3.87, -7.14, 28.47], [4.43, -5.51, 27.31], [2.69, -5.83, 26.15], [3.87, -7.13, 23.9], [2.7, -5.82, 21.62], [4.43, -5.5, 20.48], [3.86, -7.16, 19.32], [-0.23, -4.88, 30.72], [0.95, -6.17, 28.47], [1.52, -4.54, 27.31], [-0.22, -4.86, 26.15], [0.96, -6.15, 23.9], [-0.22, -4.84, 21.62], [1.52, -4.52, 20.45], [1.0, -6.15, 19.31], [-3.15, -3.9, 30.72], [-1.97, -5.19, 28.47], [-1.4, -3.56, 27.31], [-3.14, -3.88, 26.15], [-1.96, -5.18, 23.9], [-3.15, -3.9, 21.63], [-1.44, -3.54, 20.48], [-1.97, -5.16, 19.31]], "relaxed_positions_A": [[-2.67, -4.44, 7.68], [5.1, -9.29, 8.49], [-1.23, -5.34, 9.18], [4.86, -9.15, 10.51], [-1.45, -5.2, 11.25], [-3.07, -4.19, 11.92], [-1.64, -5.08, 13.27], [-3.27, -4.04, 13.95], [4.49, -8.87, 14.65], [-3.35, -3.89, 15.98], [-3.61, -5.81, 16.67], [-1.95, -4.9, 17.36], [2.01, -7.36, 7.68], [0.41, -6.37, 8.49], [3.45, -8.27, 9.18], [0.18, -6.22, 10.51], [3.24, -8.13, 11.25], [1.61, -7.11, 11.92], [3.05, -7.99, 13.27], [1.4, -6.99, 13.96], [-0.22, -5.99, 14.64], [1.25, -6.91, 15.99], [0.89, -8.77, 16.7], [2.8, -7.77, 17.66], [0.59, -4.44, 7.68], [-1.01, -3.44, 8.49], [2.02, -5.34, 9.18], [-1.24, -3.3, 10.51], [1.81, -5.2, 11.25], [0.19, -4.19, 11.92], [1.6, -5.09, 13.27], [-0.02, -4.06, 13.96], [-1.61, -3.04, 14.65], [-0.04, -4.02, 15.99], [-0.39, -5.91, 16.71], [1.27, -5.01, 17.6], [-0.84, -1.51, 7.68], [6.92, -6.37, 8.49], [0.6, -2.41, 9.18], [6.69, -6.22, 10.51], [0.38, -2.28, 11.25], [-1.24, -1.26, 11.92], [0.19, -2.16, 13.27], [7.94, -6.97, 13.97], [6.32, -5.96, 14.66], [7.9, -6.88, 16.03], [-1.61, -2.98, 16.73], [-0.01, -2.02, 17.67], [5.27, -7.36, 7.68], [3.67, -6.37, 8.49], [-2.66, -2.41, 9.18], [3.44, -6.22, 10.51], [6.49, -8.13, 11.25], [4.87, -7.11, 11.92], [6.31, -7.99, 13.28], [4.66, -6.97, 13.95], [3.04, -5.98, 14.64], [4.55, -6.84, 15.97], [4.37, -8.7, 16.72], [6.15, -7.89, 17.43], [3.84, -4.44, 7.68], [2.24, -3.44, 8.49], [5.28, -5.34, 9.18], [2.01, -3.3, 10.51], [5.06, -5.2, 11.25], [3.44, -4.19, 11.92], [4.87, -5.07, 13.27], [3.22, -4.05, 13.93], [1.62, -3.04, 14.64], [3.06, -4.05, 15.94], [2.88, -5.9, 16.73], [4.53, -4.92, 17.64], [-4.5, -7.36, 7.68], [0.82, -0.52, 8.49], [3.85, -2.41, 9.18], [0.58, -0.37, 10.51], [3.64, -2.28, 11.25], [2.01, -1.26, 11.92], [3.43, -2.15, 13.27], [-5.12, -6.97, 13.95], [-6.71, -5.95, 14.65], [-5.25, -6.85, 15.98], [1.56, -2.92, 16.71], [-3.81, -7.69, 17.41], [3.44, -10.29, 7.68], [1.84, -9.29, 8.49], [-4.49, -5.34, 9.18], [1.61, -9.15, 10.51], [-4.7, -5.2, 11.25], [3.04, -10.04, 11.92], [-4.89, -5.07, 13.27], [2.84, -9.89, 13.97], [1.21, -8.9, 14.65], [2.67, -9.67, 16.03], [2.58, -11.54, 16.71], [-5.12, -4.72, 17.41], [0.19, -10.29, 7.68], [5.5, -3.44, 8.49], [8.53, -5.34, 9.18], [5.27, -3.3, 10.51], [8.32, -5.2, 11.25], [6.7, -4.19, 11.92], [1.22, -10.92, 13.28], [6.49, -4.06, 13.96], [4.86, -3.07, 14.64], [6.28, -4.05, 16.02], [6.21, -6.01, 16.72], [0.95, -10.68, 17.85], [-1.24, -7.36, 7.68], [-2.84, -6.37, 8.49], [0.19, -8.27, 9.18], [-3.07, -6.22, 10.51], [-0.02, -8.13, 11.25], [-1.64, -7.11, 11.92], [-0.22, -8.01, 13.27], [-1.87, -6.99, 13.95], [-3.47, -5.96, 14.62], [-2.04, -6.93, 15.98], [4.62, -3.05, 16.7], [-0.73, -7.85, 17.4], [3.31, -8.75, 30.75], [-4.87, -4.19, 28.51], [5.06, -8.41, 27.34], [3.32, -8.73, 26.19], [-4.86, -4.17, 23.93], [3.32, -8.76, 21.67], [5.02, -8.44, 20.52], [-4.9, -4.27, 19.33], [0.4, -7.78, 30.75], [1.58, -9.06, 28.51], [2.14, -7.44, 27.34], [0.4, -7.76, 26.19], [1.59, -9.05, 23.93], [0.41, -7.74, 21.66], [2.15, -7.44, 20.51], [1.65, -9.1, 19.41], [-2.52, -6.8, 30.75], [-1.34, -8.09, 28.51], [-0.77, -6.46, 27.34], [-2.51, -6.78, 26.19], [-1.33, -8.07, 23.93], [-2.51, -6.79, 21.63], [-0.76, -6.44, 20.5], [-1.26, -8.05, 19.31], [-5.44, -5.83, 30.75], [-4.26, -7.11, 28.51], [-3.69, -5.49, 27.34], [-5.43, -5.81, 26.19], [-4.25, -7.1, 23.93], [-5.43, -5.85, 21.66], [-3.7, -5.53, 20.49], [-4.27, -7.18, 19.29], [1.01, -10.7, 30.75], [-0.26, -0.29, 28.51], [2.76, -10.36, 27.34], [1.02, -10.68, 26.19], [-0.25, -0.27, 23.93], [1.0, -10.69, 21.68], [2.75, -10.42, 20.54], [-0.33, -0.36, 19.42], [5.0, -3.87, 30.75], [6.19, -5.16, 28.51], [-0.16, -9.39, 27.34], [5.01, -3.86, 26.19], [6.19, -5.15, 23.93], [5.01, -3.84, 21.65], [-0.13, -9.36, 20.53], [6.16, -5.1, 19.39], [2.09, -2.9, 30.75], [3.27, -4.19, 28.51], [3.84, -2.56, 27.34], [2.1, -2.88, 26.19], [3.28, -4.17, 23.93], [2.09, -2.89, 21.63], [3.86, -2.57, 20.47], [3.28, -4.19, 19.29], [-0.83, -1.92, 30.75], [0.35, -3.21, 28.51], [0.92, -1.58, 27.34], [-0.82, -1.9, 26.19], [0.36, -3.2, 23.93], [-0.86, -1.93, 21.67], [0.9, -1.62, 20.5], [0.27, -3.22, 19.32], [5.62, -6.8, 30.75], [-2.56, -2.24, 28.51], [7.36, -6.46, 27.34], [5.63, -6.78, 26.19], [-2.56, -2.22, 23.93], [5.59, -6.79, 21.67], [7.3, -6.46, 20.54], [6.69, -8.05, 19.35], [2.7, -5.83, 30.75], [3.88, -7.11, 28.51], [4.45, -5.49, 27.34], [2.71, -5.81, 26.19], [3.89, -7.1, 23.93], [2.71, -5.8, 21.65], [4.43, -5.48, 20.5], [3.87, -7.13, 19.33], [-0.22, -4.85, 30.75], [0.97, -6.14, 28.51], [1.53, -4.51, 27.34], [-0.21, -4.83, 26.19], [0.97, -6.12, 23.93], [-0.22, -4.83, 21.64], [1.53, -4.5, 20.47], [1.01, -6.12, 19.31], [-3.13, -3.87, 30.75], [-1.95, -5.16, 28.51], [-1.38, -3.53, 27.34], [-3.12, -3.86, 26.19], [-1.94, -5.15, 23.93], [-3.15, -3.89, 21.65], [-1.44, -3.53, 20.51], [-1.97, -5.15, 19.3]], "largest_force_eV_per_A": 0.033}, "run_times": ["structure search with the learned potential PET-MAD and D3 (216 atoms): 219 s on 16 vCPUs (Intel Xeon).", "r²SCAN+rVV10 relaxation of a slab in our DFT code, 5 runs (96 to 216 atoms): 52 to 1,275 s each on 16 vCPUs (AMD EPYC).", "r²SCAN+rVV10 single point of a slab in our DFT code, 5 runs (96 to 216 atoms): 25 to 527 s each on 16 vCPUs (AMD EPYC)."]}